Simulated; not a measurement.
{"formula": "PbBr2", "space_group": "Pnma", "property": "an insulator's gap by GW with its levels iterated, and r²SCAN's screening held", "method": {"name": "evGW₀, starting from the crystal as relaxed in r²SCAN+rVV10", "program": "VASP 6.6.1; our DFT code", "as_run": ["evGW₀, by VASP on top of our DFT code's G₀W₀, on the structure that r²SCAN+rVV10 relaxed in our DFT code, without spin–orbit coupling or phonons. The levels in G are iterated, while the orbitals and the screening stay r²SCAN's."], "by_quantity": ["band gap, least direct gap: evGW₀"], "in_general": "The quasiparticle levels are put back into the Green's function until they reproduce themselves, while the orbitals and the screening stay r²SCAN's. That suits s and p semiconductors, and fails where r²SCAN's bands are poor. Spin–orbit coupling and phonons are left out. On nine simple solids it missed measured gaps, with phonons' effect removed, by 0.1 eV on average and 0.4 at worst. Our DFT code calculates the first step and VASP the further cycles. Our own scripts extrapolate the first step in plane waves and k-points, add the cycles' change, and interpolate onto denser bands."}, "notes": ["evGW₀, by VASP on top of our DFT code's G₀W₀, on the structure that r²SCAN+rVV10 relaxed in our DFT code, without spin–orbit coupling or phonons. The levels in G are iterated, while the orbitals and the screening stay r²SCAN's.", "Spin–orbit coupling on Pb can narrow the gap by tenths of an eV or more where its p or d states form a band edge, above all a degenerate one."], "structure": {"cell": {"a": 8.004, "b": 4.725, "c": 9.581}, "sites": [["Pb", "4c", 0.2344, 0.25, 0.0895], ["Br", "4c", 0.0172, 0.25, 0.8384], ["Br", "4c", 0.1419, 0.25, 0.4206]], "relaxed_in": "r²SCAN+rVV10", "starting_structure": "a measured one from the Crystallography Open Database"}, "values": {"band_gap_by_evGW₀_in_eV": 4.78, "least_direct_gap_by_evGW₀_in_eV": 4.92}, "notes_on_the_results": {"notes": ["Band gap by evGW₀: 4.78 eV, indirect, from a point near k = (0.39, 0.45, 0.03) to a point near k = (0.37, 0, 0.41). The least direct gap is 4.92 eV, at a point near k = (0.37, 0, 0.37). Here k is in the reciprocal axes of the conventional cell.", "Between the two edge states r²SCAN gives a gap of 3.58 eV, one step of GW from it gives 4.66 and evGW₀ gives 4.78.", "One step keeps only the share Z of the correction, 0.77 at the top and 0.81 at the bottom, and iterating the levels restores part of the rest.", "Convergence: the first step is our DFT code's, extrapolated in its k-mesh and basis, with a remainder that is fitted to higher cutoffs in small cells. What the cycles add to it is VASP's, on 6 k-points with the screening cut off at 100 eV. The numerical error is about ±0.09 eV, its largest part from the first step's extrapolations."], "on_the_method": {"caveats": ["The numerical error is about ±0.09 eV, its largest part from the first step's extrapolations."], "uncertainty_of_the_calculation": {"band gap": "0.09 eV"}}}, "run_times": {"this_calculation": ["Our DFT code, G₀W₀@r²SCAN quasiparticle energies with their ground state, 4 runs (12 atoms): from 63 s (2 k-points, 879 bands, 100 eV screening cutoff) to 24 min (2 k-points, 1,856 bands, 165 eV screening cutoff) on 4 vCPUs (AMD EPYC), summing to 33 min.", "Our DFT code, G₀W₀@r²SCAN quasiparticle energies with their ground state, 2 runs (12 atoms): 7.9 min (16 k-points, 879 bands, 100 eV screening cutoff) and 35 min (2 k-points, 3,561 bands, 260 eV screening cutoff) on 16 vCPUs (Intel Xeon).", "Our DFT code, r²SCAN+rVV10 single point with band energies, 2 runs (12 atoms, 45 k-points, bands at 2 k-points): 8 to 10 s each on 4 vCPUs."]}}